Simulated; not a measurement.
{"formula": "Y3MgRhIr2Sn2", "space_group": "Amm2", "property": "electric field gradients and quadrupole couplings", "method": {"name": "r²SCAN", "program": "dft", "known_error": "These runs use's own PAW data, which differ from the ground state's."}, "notes": ["The gradients are for atoms at rest. Vzz is the tensor's principal value of largest size. A coupling is the size of eQVzz/h, for the isotope's tabulated quadrupole moment Q (Stone, IAEA, INDC(NDS)-0833, 2021). A site's number counts its element's sites in the structure's order.", "Spin–orbit coupling is left out, which can move the gradients at and beside Ir and Sn. In our tests it moved some heavy elements' by next to nothing, and Bi's in Bi₂Se₃ by over half.", "At Y1, Y2, Mg, Rh and Sn, a coarser mesh of k-points may change the gradient by up to a quarter, or by 0.04 × 10²¹ V/m² where it is small."], "caution": "Some of these results are doubtful; see the notes after them.", "values": {"sites": {"Y1": {"Vzz_1e21_V_per_m2": -5.2, "asymmetry": 0.28}, "Y2": {"Vzz_1e21_V_per_m2": 3.74, "asymmetry": 0.4}, "Mg": {"Vzz_1e21_V_per_m2": -0.83, "asymmetry": 0.01, "isotope": "25Mg", "quadrupole_coupling_size_MHz": 3.98, "highest_NQR_line_MHz": 1.19}, "Rh": {"Vzz_1e21_V_per_m2": -3.04, "asymmetry": 0.52}, "Ir": {"Vzz_1e21_V_per_m2": 30.0, "asymmetry": 0.82, "Vzz_axis": "along a", "isotope": "191Ir", "quadrupole_coupling_size_MHz": 592, "highest_NQR_line_MHz": 328}, "Sn": {"Vzz_1e21_V_per_m2": 4.3, "asymmetry": 0.06}}}, "structure": {"cell": {"a": 4.003, "b": 12.688, "c": 7.426}, "sites": [["Y", "2a", 0, 0, 0], ["Y", "4d", 0, 0.2085, 0.3926], ["Mg", "2b", 0.5, 0, 0.3487], ["Rh", "2a", 0, 0, 0.6059], ["Ir", "4e", 0.5, 0.1622, 0.0933], ["Sn", "4e", 0.5, 0.1286, 0.7162]], "relaxed_in": "r²SCAN", "starting_structure": "a calculated one from the Open Quantum Materials Database"}, "ground_state": {"method": "r²SCAN", "program": "dft", "energy_above_hull_meV_per_atom": 25, "magnetic_order": "none"}, "notes_on_the_results": {"notes": ["By Löwdin's projections in the DFT code, Ir's d orbitals hold 8.28 electrons, and dxy + dx²−y² − (dxz + dyz)/2 − dz² is −0.01, with z along the axis of Vzz. These counts move charge from anions to cations, so they compare only between sites with like neighbours, and to about 0.03 electron. A positive imbalance makes Vzz more positive, but uneven p orbitals, which aren't counted, often outweigh it.", "The gradient at Ir is less sure than the known error says.", "Where the asymmetry is near 1, Vzz's sign and axis say little."]}, "run_times": {"this_property": ["r²SCAN single point with electric field gradients (9 atoms, 2,112 k-points): 5.7 min on 4 vCPUs (Intel Xeon).", "r²SCAN single point with electric field gradients on a coarser k-mesh as a check (9 atoms, 960 k-points): 2.2 min on 4 vCPUs (Intel Xeon).", "r²SCAN single point (9 atoms, 480 k-points): 52 s on 4 vCPUs (AMD EPYC).", "Together these used 35 vCPU-minutes."]}}